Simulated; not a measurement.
{"formula": "Pr2O2Se", "space_group": "P-3m1", "property": "orbital make-up of the electronic states", "method": {"name": "r²SCAN, with Löwdin's projections of the states", "program": "our DFT code", "known_error": "In our tests on 61 crystals, our DFT code and VASP agreed within 0.05 eV on a centre and 1 point on a share nine times in ten, but another choice of orbitals often changes a share by 10 to 60% of itself, and typically moves a centre by 0.1 eV, or by 0.3 for an early metal's d and 0.7 for a metal's p."}, "notes": ["Our DFT code projects the states on free atoms' orbitals, made orthogonal by Löwdin's method, and our own script averages over energy, so counts and shares are approximate.", "A shell's centre is the mean energy of the middle 80% of its filled states, over all its element's atoms, and its marks are the means around their 10% and 90% points. Its count includes its share of the bonds, so a formally empty shell has one too.", "What a shell has below the lowest energy that is counted, as in the 2s bands of N, O and F, is left out, so its count can be short.", "Energies are from the valence-band top, and states are counted down to −12 eV. A shell may have gaps between its marks, so its centre is a mean and needn't be a level. Weight in a distant band can pull a mark far out, and the centre too.", "The shares of the highest filled and the lowest empty state are means over any states that are degenerate with them. Those within 0.3 eV can differ, since a flatter band nearby can outweigh that state.", "The rest of the states lies in shells that aren't named, such as most elements' outer s, or in no orbital, as between the atoms. Most metals' empty p shells aren't projected on, so their neighbours' counts and shares take in part of that weight.", "The d shell of Pr is wide enough to take in part of the neighbours' states, so its weight in the filled states can be too high.", "These states are calculated without spin–orbit coupling, which would split Se 4p.", "The remaining notes are on the crystal's structure and ground state.", "Pr is calculated as trivalent, with its 4f electrons held in the core, so their moment and levels are left out. Its PAW file is pslibrary's, regenerated with an added f projector that was set by agreement with VASP.", "The gap in r²SCAN is usually too narrow, but the 4f levels that are left out, above all Pr's and Tb's, can really lie inside a wide gap, and make the real one narrower still."], "caution": "The crystal's structure or ground state is in some doubt; see the notes after the results.", "values": {"filled_shells": {"Pr 5d": {"electrons_per_atom": 1.4, "centre_eV": -2.86, "lower_mark_eV": -5.5, "upper_mark_eV": -1.3}, "O 2p": {"electrons_per_atom": 4.9, "centre_eV": -2.7, "lower_mark_eV": -3.5, "upper_mark_eV": -1.4}, "Se 4p": {"electrons_per_atom": 4.8, "centre_eV": -1.4, "lower_mark_eV": -2.9, "upper_mark_eV": -0.6}}, "shares_within_0.3_eV_of_the_valence_band_top_percent": {"Se 4p": 82, "O 2p": 9, "Pr 5d": 7, "the rest": 2}, "shares_within_0.3_eV_of_the_conduction_band_bottom_percent": {"Pr 5d": 86, "O 2p": 9, "Se 4p": 1, "the rest": 4}, "shares_of_the_highest_filled_state_percent": {"Se 4p": 86, "O 2p": 10, "Pr 5d": 3, "the rest": 2}, "shares_of_the_lowest_empty_state_percent": {"Pr 5d": 90, "O 2p": 6, "the rest": 4}}, "structure": {"cell": {"a": 4.047, "c": 7.104}, "sites": [["Pr", "2d", "1/3", "2/3", 0.288], ["O", "2d", "1/3", "2/3", 0.6256], ["Se", "1a", 0, 0, 0]], "relaxed_in": "r²SCAN", "starting_structure": "a measured one from the Crystallography Open Database"}, "ground_state": {"method": "r²SCAN", "program": "our DFT code", "energy_above_hull_meV_per_atom": 0, "magnetic_order_without_4f_moments": "none"}, "notes_on_the_results": {"notes": ["The remaining notes are on the crystal's structure and ground state.", "Learned potentials relaxed some other structures of this formula and put them higher, and DFT didn't calculate them, so one may still be lower."]}, "run_times": {"this_property": ["Our DFT code, r²SCAN single point with density of states (5 atoms, 196 k-points, 2,048-point k-mesh for the density of states): 17 s on 4 vCPUs (AMD EPYC)."]}}